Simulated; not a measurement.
{"formula": "C22H30MgN4O12", "space_group": "P-1", "property": "band gap", "method": {"name": "HSE06, without phonons or spin–orbit coupling, but for the values that name the coupling", "program": "dft", "known_error": "In our tests on crystals of molecules or rare-gas atoms, HSE06's gap was 2 to 4.6 eV narrower than our G₀W₀'s and 3.8 narrower than one measured band gap, though 0.3 above one edge of absorption."}, "notes": ["HSE06's band edges were sought on its k-mesh, at points where the ground state's bands lie at or near their edges, and where its own levels pointed to a narrower gap. So a place that symmetry doesn't fix is usually taken from those bands, and is only rough.", "Coordinates of k are in the reciprocal axes of the conventional cell."], "structure": {"cell": {"a": 7.414, "b": 8.182, "c": 10.909, "alpha": 73.21, "beta": 76.49, "gamma": 81.15}, "sites": [["N", "2i", 0.3058, 0.5014, 0.4701], ["N", "2i", 0.3212, 0.5433, 0.9516], ["H", "2i", -0.0111, 0.7287, 0.5852], ["H", "2i", 0.0035, 0.1512, 0.7472], ["H", "2i", 0.0649, 0.485, 0.8374], ["H", "2i", 0.1358, 0.3629, 0.1606], ["H", "2i", 0.123, 0.5423, 0.2255], ["H", "2i", 0.1577, 0.876, 0.5146], ["H", "2i", 0.2057, 0.161, 0.7664], ["H", "2i", 0.2077, 0.6839, 0.6337], ["H", "2i", 0.292, 0.1733, 0.5138], ["H", "2i", 0.3255, 0.9197, 0.0827], ["H", "2i", 0.335, 0.1021, 0.9851], ["H", "2i", 0.3215, 0.4431, 0.5645], ["H", "2i", 0.36, 0.4162, 0.9841], ["H", "2i", 0.3864, 0.8749, 0.8584], ["H", "2i", 0.4371, -0.0065, 0.3599], ["Mg", "1a", 0, 0, 0], ["C", "2i", 0.0863, 0.4979, 0.1498], ["C", "2i", 0.1384, 0.7398, 0.5515], ["C", "2i", 0.168, 0.6119, 0.0207], ["C", "2i", 0.2088, 0.6568, 0.4411], ["C", "2i", 0.3713, 0.2296, 0.4174], ["C", "2i", 0.3903, 0.4052, 0.3797], ["C", "2i", 0.4247, 0.6227, 0.8285], ["C", "2i", 0.4524, 0.1298, 0.3319], ["C", "2i", 0.4476, 0.7974, 0.7916], ["C", "2i", 0.4594, 0.3362, 0.7821], ["C", "2i", 0.5046, 0.5194, 0.7429], ["O", "2i", 0.0957, 0.0962, 0.8009], ["O", "2i", 0.099, 0.7592, 0.9796], ["O", "2i", 0.1774, 0.7263, 0.3304], ["O", "2i", 0.2477, 0.0202, 0.0446], ["O", "2i", 0.3903, 0.2878, 0.7054], ["O", "2i", 0.4822, 0.2465, 0.8943]], "relaxed_in": "r²SCAN+rVV10", "starting_structure": "a measured one from the Crystallography Open Database"}, "values": {"band_gap_eV": 4.57, "gap_type": "indirect, but nearly direct", "valence_top_at": "near k = (0.2, 0.4, −0.07)", "conduction_bottom_at": "zone-boundary point k = (0.5, 0, 0)", "least_direct_gap_eV": 4.59, "least_direct_gap_at": "zone-boundary point k = (0.5, 0, 0)", "band_gap_with_spin_orbit_eV": 4.57}, "ground_state": {"method": "r²SCAN+rVV10", "program": "dft", "energy_above_hull_meV_per_atom": 122, "band_gap_eV": 3.76, "magnetic_order": "none"}, "notes_on_the_results": {"notes": ["Spin–orbit coupling doesn't change the gap in r²SCAN on this structure, and so is taken not to change HSE06's."]}, "run_times": {"this_property": ["HSE06 single point with band energies (69 atoms, 12 k-points, bands at 7 k-points): 39 s on 32 vCPUs (Intel Xeon).", "r²SCAN single point, 2 runs (69 atoms): 10 s (18 k-points) and 13 s (75 k-points) on 16 vCPUs.", "r²SCAN single point with band energies, 2 runs (69 atoms, 18 k-points): 19 s (bands at 74 k-points) and 41 s (bands at 52 k-points) on 16 vCPUs.", "r²SCAN+SOC single point with band energies (69 atoms, 18 k-points, with a search for the band edges over many further k-points): 57 s on 16 vCPUs (Intel Xeon).", "Together these used 58 vCPU-minutes.", "Of these, the runs added for a study of the band edges with spin–orbit coupling (methods run: r²SCAN, r²SCAN+SOC) used 37 vCPU-minutes.", "A calculation may also rest on runs that weren't added for it."]}}